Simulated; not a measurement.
{"formula": "Sc2CoPt3Si4", "space_group": "P-4m2", "property": "Bader charges", "method": {"name": "r²SCAN, with Bader's analysis of the density", "program": "our DFT code", "known_error": "In our tests on over 100 crystals, our DFT code's and VASP's mean charges of an element differed by 0.01 e in the median, and by about 0.3 e at most, in perchlorates, where our DFT code's match a calculation with all the electrons."}, "notes": ["Sites are numbered by element in the order of the structure's list, and are given only where an element's atoms differ by 0.05 e or more.", "A Bader charge is not an oxidation state: in a salt it's usually smaller, and in an alloy it also counts how the atoms share the space.", "Our own script averages the atoms' charges, and gives any maximum of the density on a bond between two like atoms of a non-metal or metalloid to those atoms.", "Electrons between the atoms, as in an electride, count as an atom's unless the density has a maximum there.", "The values leave out spin–orbit coupling.", "The remaining notes are on the crystal's structure and ground state.", "r²SCAN puts the magnetic metals Cr, Fe and Co too low in energy beside many of their compounds, so one that has been made can seem unstable, most of all where that element is among its competing phases."], "caution": "The crystal's structure or ground state is in some doubt; see the notes after the results.", "structure": {"cell": {"a": 3.866, "c": 10.413}, "sites": [["Sc", "2g", 0, 0.5, 0.2295], ["Co", "1a", 0, 0, 0], ["Pt", "1b", 0.5, 0.5, 0], ["Pt", "2g", 0, 0.5, 0.6401], ["Si", "1c", 0.5, 0.5, 0.5], ["Si", "1d", 0, 0, 0.5], ["Si", "2g", 0, 0.5, 0.8668]], "relaxed_in": "r²SCAN", "starting_structure": "a calculated one from the Alexandria database"}, "values": {"mean_charges_e": {"Sc": 1.67, "Co": -0.24, "Pt": -2.27, "Si": 0.93}, "charges_of_unlike_sites_e": {"Pt1": -1.95, "Pt2": -2.43, "Si1": 1.22, "Si2": 1.22, "Si3": 0.63}, "mean_basin_volumes_Å3": {"Sc": 11.1, "Co": 13.0, "Pt": 24.9, "Si": 11.5}}, "ground_state": {"method": "r²SCAN", "program": "our DFT code", "energy_above_hull_meV_per_atom": 60, "magnetic_order": "antiferromagnetic"}, "notes_on_the_results": {"notes": ["The remaining notes are on the crystal's structure and ground state.", "Only some starts reach its moments, and DFT often gives such a metal moments that the real one lacks, so this one's may not be real."]}, "run_times": {"this_property": ["Our DFT code, r²SCAN single point with Bader charges (20 atoms, 300 k-points, spin-polarised): 2.0 min on 16 vCPUs (Intel Xeon)."]}}